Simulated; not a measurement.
{"formula": "Mg4Sb2O9", "space_group": "P-1", "property": "Bader charges", "method": {"name": "r²SCAN, with Bader's analysis of the density", "program": "our DFT code", "known_error": "In our tests on over 100 crystals, our DFT code's and VASP's mean charges of an element differed by 0.01 e in the median, and by about 0.3 e at most, in perchlorates, where our DFT code's match a calculation with all the electrons."}, "notes": ["Sites are numbered by element in the order of the structure's list, and are given only where an element's atoms differ by 0.05 e or more.", "A Bader charge is not an oxidation state: in a salt it's usually smaller, and in an alloy it also counts how the atoms share the space.", "Our own script averages the atoms' charges, and gives any maximum of the density on a bond between two like atoms of a non-metal or metalloid to those atoms.", "The values leave out spin–orbit coupling.", "The remaining notes are on the crystal's structure and ground state.", "The gap in r²SCAN is typically 20 to 30% too narrow, by our tests."], "structure": {"cell": {"a": 5.179, "b": 5.568, "c": 11.711, "alpha": 98.15, "beta": 102.75, "gamma": 90.71}, "sites": [["Mg", "2i", 0.0365, 0.3438, 0.0966], ["Mg", "2i", 0.1178, 0.8306, 0.2298], ["Mg", "2i", 0.2753, 0.0156, 0.5792], ["Mg", "2i", 0.3863, 0.6708, 0.7673], ["Sb", "2i", 0.2143, 0.5306, 0.4267], ["Sb", "2i", 0.4427, 0.1502, 0.8937], ["O", "2i", 0.0749, 0.8485, 0.4037], ["O", "2i", 0.127, 0.9188, 0.8345], ["O", "2i", 0.139, 0.6353, 0.596], ["O", "2i", 0.2089, 0.6817, 0.0672], ["O", "2i", 0.2241, 0.4059, 0.8336], ["O", "2i", 0.2813, 0.477, 0.272], ["O", "2i", 0.3778, 0.1728, 0.058], ["O", "2i", 0.4362, 0.2712, 0.4974], ["O", "2i", 0.4843, 0.9827, 0.2634]], "relaxed_in": "r²SCAN", "starting_structure": "a calculated one from the Materials Project"}, "values": {"mean_charges_e": {"Mg": 1.76, "Sb": 3.02, "O": -1.45}, "charges_of_unlike_sites_e": {"O1": -1.49, "O2": -1.51, "O3": -1.39, "O4": -1.47, "O5": -1.48, "O6": -1.44, "O7": -1.4, "O8": -1.38, "O9": -1.52}, "mean_basin_volumes_Å3": {"Mg": 4.7, "Sb": 9.2, "O": 14.0}}, "ground_state": {"method": "r²SCAN", "program": "our DFT code", "energy_above_hull_meV_per_atom": 15, "magnetic_order": "none"}, "notes_on_the_results": {"notes": ["The remaining notes are on the crystal's structure and ground state.", "The crystal lies 15 meV per atom above another structure of this formula, one from Alexandria in space group P-3c1."]}, "run_times": {"this_property": ["Our DFT code, r²SCAN single point with Bader charges (30 atoms, 140 k-points): 25 s on 16 vCPUs (AMD EPYC)."]}}